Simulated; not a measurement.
{"material": "amorphous Ge₅Se₈₅Te₁₀", "family": "infrared chalcogenide glasses", "design": {"base": "Se", "second": "Ge", "second_percent": 5, "third": "Te", "third_percent": 10, "fourth": null, "fourth_percent": 0}, "nominal_atomic_percent": {"Ge": 5.0, "Se": 85.0, "Te": 10.0}, "method": "One cell of this glass, which learned potentials quenched from the melt and DFT then relaxed. One cell's values scatter about the glass's. The melts were cooled under a load, which was chosen to bring six trial glasses near their measured densities. So fast a quench leaves more disorder than a real glass has, and the composition may really crystallise or unmix. VASP then calculated the cells in r²SCAN+rVV10 at one k-point, without spin. A cell counts as relaxed if no force is over 0.15 eV/Å. A learned potential proposes how the ions follow a strain or a field, and directions in which it slides are pinned. That can leave one cell's modulus a fifth too high. The moduli are Voigt's averages, an upper bound. Neighbours are counted within 0.4 Å of the sum of their covalent radii but not across four-membered rings, and their means are over the atoms. The mean bond length averages each kind of bond's median. The formation energy is from the elements' crystals and molecules, whose runs had their own cutoff and k-meshes, with no correction. The electrons' responses are plain r²SCAN's. The spectrum is of independent electrons on a finer mesh, with the empty bands raised by HSE06's shift. Tauc's line is fitted where α is 100,000 to 400,000 per cm. The index is at 1550 nm, from that spectrum alone. The index leaves out the defects' absorption, below the Tauc gap or under 0.25 eV in r²SCAN. A nearly gapless cell's index can be a fifth from the others'.", "check_against_measurements": {"summary": "Against measurements on chalcogenide films and glasses, this method's mean error, and its root-mean-square error in a change, were: density 3% low and 4% (32 cases, and 1 with no value); Young's modulus 14% low and 20% (32 cases); index 7% high and 11% (18 cases); dielectric constant κ 4% high and 24% (8 cases, and 2 with no value); Tauc gap 22% low and 29% (27 cases). Over amorphous materials of all sorts, they were 1% high and 2% for 50 bond lengths, and 1% high and 13% for 53 coordination numbers. Between like materials the Tauc gap did no better than predicting no change. There were too few cases to judge dielectric constant κ. No formation energy or thermal conductivity was compared.", "properties": {"density": {"bar": "met", "least_change_taken_as_resolved": "10%"}, "Young's modulus": {"bar": "missed, with an error in a change of 20%, against a bar of 13% and 44% for predicting no change", "least_change_taken_as_resolved": "22%"}, "refractive index": {"bar": "missed, with an error in a change of 11%, against a bar of 3.5% and 22% for predicting no change", "least_change_taken_as_resolved": "13%"}, "mean bond length": {"bar": "missed, with an error in a change of 2.7% among films, against a bar of 2% and 22% for predicting no change", "least_change_taken_as_resolved": "4%"}, "mean coordination number": {"bar": "missed, with an error in a change of 13% (15% among films), against a bar of 10% and 69% for predicting no change", "least_change_taken_as_resolved": "17%"}}, "failed": {"Tauc gap, between like materials": "an error in a change of 29%, against a bar of 9% and 24% for predicting no change"}}, "atoms_in_the_cell": {"Ge": 5, "Se": 85, "Te": 10}, "density_g_per_cm3": 4.43, "youngs_modulus_gpa": 13.126, "mean_coordination": 2.12, "mean_bond_length_angstrom": 2.408, "formation_energy_ev_per_atom": 0.052, "refractive_index": 2.781, "tauc_gap_ev": 1.463, "bulk_modulus_gpa": 11.979, "shear_modulus_gpa": 4.982, "hse06_gap_between_levels_at_gamma_ev": 0.604, "failures": ["It gave no response to a field. Its gap in r²SCAN is under 0.25 eV, which is too narrow for a finite field."], "structure_from_the_learned_potential": {"cubic_cell_side_angstrom": 14.652, "positions_angstrom": {"Ge": [[10.939, 3.366, 11.275], [3.898, 1.019, 5.266], [1.516, 9.31, 8.035], [2.526, 12.907, 3.625], [14.149, 9.051, 10.862]], "Se": [[10.768, 8.934, 11.965], [13.108, 1.181, 1.783], [5.159, 8.078, 6.03], [1.61, 0.797, 5.914], [5.054, 7.246, 2.14], [9.53, 9.585, 0.125], [9.51, 6.973, 11.87], [12.266, 12.031, 12.55], [13.176, 0.645, 14.052], [7.505, 8.25, 5.872], [8.766, 5.262, 7.16], [8.299, 14.492, 2.104], [7.333, 13.968, 13.517], [6.661, 11.062, 1.613], [12.302, 5.503, 8.398], [9.331, 11.652, 10.128], [6.046, 8.247, 12.247], [12.213, 1.629, 8.537], [1.454, 4.162, 5.094], [10.399, 6.787, 8.075], [7.61, 7.559, 10.619], [3.59, 3.373, 8.189], [8.366, 2.857, 4.266], [1.681, 8.455, 13.536], [3.646, 10.343, 8.542], [8.071, 10.31, 6.865], [7.803, 0.508, 4.219], [1.795, 10.575, 14.463], [5.565, 4.849, 8.24], [3.336, 10.73, 3.19], [0.098, 6.579, 1.978], [1.544, 8.383, 5.948], [1.738, 0.533, 13.482], [6.72, 1.067, 7.573], [5.4, 4.718, 11.935], [14.027, 8.264, 13.096], [13.292, 5.052, 0.864], [11.767, 1.52, 4.571], [7.725, 1.447, 12.352], [2.017, 13.121, 5.96], [2.074, 5.186, 1.931], [1.005, 7.668, 9.691], [0.604, 0.91, 2.458], [9.939, 12.589, 12.152], [12.164, 8.927, 5.955], [5.065, 14.186, 6.729], [7.501, 3.06, 14.017], [1.183, 10.204, 2.062], [1.763, 2.794, 14.333], [5.189, 3.408, 14.009], [0.267, 11.288, 10.574], [14.474, 11.021, 8.192], [10.898, 1.085, 13.942], [2.675, 14.41, 9.467], [11.322, 1.09, 10.703], [10.572, 8.601, 4.313], [8.699, 3.873, 10.544], [3.934, 0.099, 3.063], [10.389, 2.741, 3.126], [0.493, 4.003, 12.789], [10.879, 3.427, 13.664], [12.542, 5.045, 10.703], [6.039, 11.461, 3.787], [6.469, 5.377, 2.691], [3.918, 14.462, 13.043], [13.712, 14.505, 8.407], [7.316, 14.446, 9.398], [1.891, 4.015, 10.906], [9.368, 13.394, 8.585], [6.216, 14.449, 0.812], [11.595, 10.233, 1.115], [3.422, 10.787, 10.896], [12.621, 12.51, 4.405], [3.411, 5.773, 11.529], [12.045, 12.345, 0.21], [9.205, 3.295, 8.314], [4.775, 3.19, 5.081], [10.572, 6.171, 3.926], [11.956, 9.072, 9.917], [11.013, 12.636, 6.059], [7.899, 9.028, 1.7], [12.384, 3.239, 6.064], [3.239, 6.595, 3.431], [11.702, 6.644, 0.23], [0.614, 13.132, 2.259]], "Te": [[4.932, 3.387, 2.422], [4.413, 0.989, 10.815], [1.55, 4.705, 7.625], [5.779, 10.733, 11.775], [14.163, 10.379, 5.113], [0.42, 0.47, 10.53], [13.724, 4.993, 4.717], [9.646, 5.97, 1.61], [8.795, 11.735, 4.868], [4.708, 7.227, 8.423]]}}, "structure_relaxed_by_dft": {"cubic_cell_side_angstrom": 14.628, "positions_angstrom": {"Ge": [[11.045, 3.413, 11.055], [3.932, 0.851, 5.255], [1.286, 9.226, 7.922], [2.337, 12.874, 3.627], [13.981, 8.999, 10.78]], "Se": [[10.743, 8.831, 12.064], [12.977, 1.285, 1.686], [5.088, 8.031, 6.042], [1.631, 0.824, 5.865], [5.223, 7.229, 2.296], [9.509, 9.694, 0.252], [9.392, 6.911, 12.099], [12.364, 11.889, 12.762], [13.014, 0.692, 13.938], [7.426, 8.002, 6.025], [9.275, 4.779, 6.698], [8.484, 14.162, 1.969], [7.094, 14.012, 13.193], [6.679, 10.992, 1.943], [12.581, 5.534, 8.241], [9.205, 11.584, 10.541], [6.368, 8.948, 12.261], [11.94, 1.397, 8.356], [1.765, 3.963, 5.039], [10.365, 6.363, 7.972], [7.529, 7.501, 10.765], [3.895, 3.425, 8.318], [8.279, 2.515, 4.279], [1.696, 8.743, 13.257], [3.387, 10.359, 8.234], [8.125, 9.992, 7.075], [7.82, 0.131, 4.059], [1.658, 10.814, 14.312], [5.749, 5.053, 8.315], [3.026, 10.627, 3.212], [0.04, 6.995, 1.703], [1.334, 8.261, 5.821], [1.513, 0.694, 13.445], [6.629, 0.876, 7.569], [5.689, 5.19, 12.423], [14.018, 8.285, 13.048], [13.251, 5.149, 1.071], [11.886, 1.526, 4.545], [7.704, 1.664, 12.338], [1.86, 13.085, 5.955], [2.113, 5.871, 1.444], [0.948, 7.639, 9.661], [0.473, 0.93, 2.447], [10.084, 12.642, 12.418], [12.033, 8.8, 5.923], [4.971, 13.928, 6.761], [7.372, 2.966, 14.198], [1.129, 10.167, 1.91], [1.687, 2.82, 14.547], [5.056, 3.477, 14.04], [14.61, 11.261, 10.402], [14.172, 10.879, 8.031], [10.766, 1.267, 13.733], [2.669, 0.064, 9.427], [11.163, 1.072, 10.596], [10.501, 8.351, 4.234], [8.845, 4.068, 10.262], [3.951, 14.531, 3.049], [10.326, 2.66, 3.187], [0.78, 4.337, 12.998], [10.931, 3.617, 13.437], [12.759, 4.984, 10.517], [6.358, 11.47, 4.158], [6.537, 5.212, 2.741], [3.703, 14.498, 13.142], [13.647, 14.414, 8.369], [7.153, 14.362, 9.507], [2.238, 4.452, 11.17], [9.167, 13.157, 8.815], [6.399, 14.378, 0.686], [11.559, 10.211, 1.348], [3.37, 10.935, 10.545], [12.455, 12.509, 4.481], [3.698, 6.222, 11.806], [12.062, 12.313, 0.434], [8.963, 2.937, 8.25], [4.967, 2.968, 5.128], [10.574, 5.953, 3.813], [11.743, 8.903, 9.923], [10.888, 12.675, 6.149], [7.934, 8.942, 1.806], [12.591, 3.267, 5.974], [3.278, 6.638, 3.382], [11.687, 6.613, 0.129], [0.446, 13.134, 2.228]], "Te": [[4.876, 3.344, 2.466], [4.259, 1.186, 11.007], [1.853, 4.6, 7.578], [5.859, 11.074, 10.954], [14.013, 10.135, 5.004], [0.321, 0.573, 10.47], [14.054, 4.874, 4.665], [9.595, 5.906, 1.504], [8.918, 11.311, 5.026], [4.643, 7.304, 8.49]]}}, "run_times": ["melt and quench on a learned NEP in LAMMPS, and an anneal on PET-MAD-S 1.6, 6 runs (100 atoms): 1,049 to 1,454 s each on 4 vCPUs (AMD EPYC).", "r²SCAN+rVV10 relaxation in VASP, 6 runs (100 atoms): 1,547 to 4,330 s each on 16 vCPUs (AMD EPYC, Intel Xeon).", "r²SCAN response to a field in VASP, 3 runs (100 atoms): 2,254 to 2,890 s each on 16 vCPUs (AMD EPYC).", "r²SCAN+rVV10 force constants in VASP, 3 runs (100 atoms): 589 to 682 s each on 16 vCPUs (AMD EPYC).", "r²SCAN+rVV10 elastic constants in VASP, 6 runs (100 atoms): 927 to 1,599 s each on 16 vCPUs (AMD EPYC, Intel Xeon).", "HSE06 levels in VASP, 4 runs (100 atoms): 192 to 347 s each on 16 vCPUs (AMD EPYC).", "r²SCAN optical spectrum in VASP, 4 runs (100 atoms): 670 to 797 s each on 16 vCPUs (AMD EPYC).", "r²SCAN response to a field in VASP, with no result: 98 s on 16 vCPUs (AMD EPYC)."]}